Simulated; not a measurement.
{"stack_from_the_bottom_up": "Ru(0001) | LiAl(110)", "subject": "The electrical resistance and the adhesion of a clean, sharp join of two conductors, as at the floor of a via in a chip's wiring.", "series": ["Sharp joins with Ru(0001) (what changes is the other conductor, and with it the match of the lattices)", "Sharp joins with LiAl(110) (what changes is the other conductor, and with it the match of the lattices)"], "method": {"structure": "Plane-wave PAW r²SCAN in our DFT code, at 0 K, with a smooth cutoff centred on 450 eV and no spin–orbit coupling. The slab has 132 atoms and 87 Å², with vacuum beyond it and a dipole correction. Its crystals share one plane lattice, at which each bulk was relaxed along the normal. Each lead's outer planes keep that bulk's spacing, and the upper ones move as one block. The rest was relaxed with 10 k-points in the plane and 0.2 eV of Gaussian smearing, without spin.", "search": "The learned potentials PET-MAD-XS and PET-MAD proposed forms, in 855 relaxations and short anneals. Those varied each crystal's translation and twin, and the number of each lead's atoms at its face (by whole formula units), which come from or go to its bulk. The first, independent searches ended 0.00 and 0.03 J/m² over PET-MAD's lowest, and others went on from their forms, so a lower one may well exist. r²SCAN relaxed 6 forms, and the lowest that kept both leads' crystals whole is given, whose start PET-MAD had put 0.01 J/m² over its own. The faces, their terminations and orientation, and the repeat were chosen, and not searched. The interfaces were kept sharp, so mixing and reaction weren't tried.", "resistance": "Landauer transmission at zero bias between two semi-infinite perfect crystals, from plane-wave PAW DFT in our DFT code, in r²SCAN, PBEsol and LAK (the meta-GGA of Lebeda, Aschebrock and Kümmel), all on one structure. The junction's potential comes from a slab of 262 atoms, with about 15 Å or more of each crystal, k-points that span 57 Å or more, Fermi–Dirac occupations at 300 K and no search for lower electronic states. Each crystal's potential comes from a bulk run of its own. The plane waves fade out smoothly around 450 eV in r²SCAN, 360 eV in PBEsol and 570 eV in LAK. The conductance per area, G, is averaged over the electrons' energies at 300 K, with the atoms at rest, and is summed over 1,002 inequivalent k-points in r²SCAN, which the program refined. With G₁ and G₂ the perfect crystals' ballistic conductances, the specific resistance is 1/G − (1/G₁ + 1/G₂)/2, a formula that takes the arriving electrons' directions to be randomised. 1 fΩ m² is 10⁻¹⁵ Ω m².", "adhesion": "The work of adhesion parts two materials. A bare lead is left with a perfect, pure face, for which any atoms come from or go to its bulk. Each half keeps the stack's plane lattice, and was shaken and relaxed by r²SCAN, with no search for reconstructions. The energies are single points with 20 k-points and 0.15 eV of smearing, extrapolated to none, each with a search for lower electronic states, which tries other magnetic orders in r²SCAN only. PBEsol and RPBE use r²SCAN's structures, scaled evenly to their own mean volume of the two leads."}, "checks_and_errors": {"resistance": "This method missed its lab check. On sharp joins of 27 pairs of elemental metals, the main method differed from the resistances measured in cold, mostly sputtered multilayers by a factor of 1.8 on average, with 16 too high, and several off by over threefold. A magnet counted by a quarter of the sum of its two spins' resistances. Without the 4 pairs that mix most in those samples the mean factor was 1.6. Where two pairs' measurements differ by over 75%, it ordered them rightly 83% of the time. Through a layer of h-BN it was many orders of magnitude under the one measurement, whose transferred sheet may not have been in clean contact. We found no usable measurement for a conducting liner, a residue or a compound's join. As a second code, SIESTA with TBtrans repeated 88 of our smaller junctions in PBEsol, on the same structures and by the same formula. Of those, 53 had a liner or residue, and 81 were drawn at random. It gave no result on 2 more. It hadn't finished 2 more. Our DFT code's whole resistance differed from SIESTA's by a median 1.9%, and by at most 17%.", "adhesion": "Works of adhesion missed our lab check, on 12 similar pairs, nearly all with Cu. Clean cells at 0 K differed from the measurements, most of which were made hot, by 99% of their size on average (10 too high).", "our_tests_of_these_stacks": "In 12 stacks, longer leads with refined k-points moved the resistance by under 4%, but by 9% through graphene. In eight, denser k-points moved the work by under 1%. Relaxing 4 Å more of each lead moved the work by up to 3%, and the resistance by up to 4% in six joins and by 5, 9 and 21% through three crystalline films. In 12 joins drawn at random, a search of twice the effort from another seed found a form over 0.01 J/m² lower once, by 0.02 J/m². Another orientation can change both values far more. ", "limits": "A real join is often rough, mixed or contaminated. A small repeat has no widely spaced misfit dislocations, and fixes the crystals' orientation and strain."}, "layers_in_r²SCAN": {"lower Ru": {"crystal": "hcp", "surface_cells": 14, "principal_strains_in_the_plane_percent": [0.3, -2.1], "strain_along_the_normal_percent": 0.5}, "upper LiAl": {"crystal": "B32", "surface_cells": 3, "principal_strains_in_the_plane_percent": [2.2, -0.3], "strain_along_the_normal_percent": 0.1, "least_angle_between_its_closest_rows_and_those_of_the_crystal_below_deg": 4}, "atoms_added_to_the_lower_and_the_upper_lead's_perfect_face": [0, 2]}, "resistance": {"by_method": {"r²SCAN": {"specific_resistance_fOhm_m2": 15.8, "conductance_per_fOhm_m2": 0.05121, "perfect_crystal's_ballistic_conductance_per_fOhm_m2": {"lower Ru": 1.71, "upper LiAl": 0.147}, "percent_of_channels_reflected": {"lower Ru": 97.0, "upper LiAl": 65.2}, "percent_that_must_reflect_for_want_of_a_channel_at_the_same_wavevector_of_this_cell": {"lower Ru": 91.0, "upper LiAl": 0.0}, "program's_estimate_of_the_k_sum's_error_in_the_conductance_percent": 0.9}, "PBEsol": {"specific_resistance_fOhm_m2": 10.6, "conductance_per_fOhm_m2": 0.0755, "perfect_crystal's_ballistic_conductance_per_fOhm_m2": {"lower Ru": 1.69, "upper LiAl": 0.214}, "percent_of_channels_reflected": {"lower Ru": 95.5, "upper LiAl": 64.7}, "percent_that_must_reflect_for_want_of_a_channel_at_the_same_wavevector_of_this_cell": {"lower Ru": 87.0, "upper LiAl": 0.0}, "program's_estimate_of_the_k_sum's_error_in_the_conductance_percent": 0.9}, "LAK": {"specific_resistance_fOhm_m2": 20.6, "conductance_per_fOhm_m2": 0.03959, "perfect_crystal's_ballistic_conductance_per_fOhm_m2": {"lower Ru": 1.71, "upper LiAl": 0.115}, "percent_of_channels_reflected": {"lower Ru": 97.7, "upper LiAl": 65.6}, "percent_that_must_reflect_for_want_of_a_channel_at_the_same_wavevector_of_this_cell": {"lower Ru": 93.0, "upper LiAl": 0.0}, "program's_estimate_of_the_k_sum's_error_in_the_conductance_percent": 0.9}}, "range_across_methods_as_percent_of_their_mean": 63.8, "what_it_adds_to_a_via_of_10_by_10_nm_in_r²SCAN_ohm": 158, "specific_resistance_if_the_join_scattered_every_electron_at_random_from_r²SCAN's_leads_fOhm_m2": 3.69}, "adhesion": {"lower Ru | upper LiAl": {"work_of_adhesion_J_m2": {"r²SCAN": 3.3, "PBEsol": 3.5, "RPBE": 2.8}, "work_functions_of_the_parted_faces_in_r²SCAN_eV": {"lower half": 5.0, "upper half": 4.06}}}, "with_copper_for_comparison": {"Cu(111) | Ru(0001)": {"specific_resistance_fOhm_m2": {"r²SCAN": 1.05, "PBEsol": 1.06, "LAK": 1.04}, "work_of_adhesion_J_m2": {"r²SCAN": 3.33, "PBEsol": 3.56, "RPBE": 2.57}}, "Cu(111) | LiAl(110)": {"specific_resistance_fOhm_m2": {"r²SCAN": 10.7, "PBEsol": 7.15, "LAK": 14.3}, "work_of_adhesion_J_m2": {"r²SCAN": 2.31, "PBEsol": 2.46, "RPBE": 1.8}}}, "bonds_and_charges_in_r²SCAN": {"lower Ru | upper LiAl": {"spacing_of_the_two_first_layers_A": 2.14, "their_ranges_of_heights_A": [0.11, 0.3], "pairs_of_the_two_materials": {"Ru-Li": {"shortest_A": 2.61, "within_3.28_A": {"per_nm2": 24.1, "mean_A": 2.71}}, "Ru-Al": {"shortest_A": 2.52, "within_3.19_A": {"per_nm2": 24.1, "mean_A": 2.59}}}, "atoms_at_the_interface": {"lower Ru": {"Ru": {"atoms": 14, "mean_bader_charge_e": -0.68}}, "upper LiAl": {"Li": {"atoms": 7, "mean_bader_charge_e": 0.83}, "Al": {"atoms": 7, "mean_bader_charge_e": 0.5}}}}, "the leads' deeper relaxed planes": {"lower Ru": {"Ru": {"atoms": 28, "mean_bader_charge_e": 0.01}}, "upper LiAl": {"Li": {"atoms": 12, "mean_bader_charge_e": 0.85}, "Al": {"atoms": 12, "mean_bader_charge_e": -0.85}}}, "net_bader_charge_e_per_nm2": {"lower Ru": -10.7, "upper LiAl": 10.7}}, "notes": ["In r²SCAN and LAK: a crystal has few channels. "], "structure": {"about": "The relaxed slab. Its first 28 atoms and its next 24 are perfect crystal, which the lower and the upper lead continue.", "cell_A": [[4.5848, 0.0, 0.0], [0.0, 18.9803, 0.0], [0.0, 0.0, 33.0]], "atoms_A": [["Ru", 4.58, 0.0, 8.642], ["Ru", 2.288, 1.356, 8.642], ["Ru", 4.58, 2.711, 8.642], ["Ru", 2.288, 4.067, 8.642], ["Ru", 4.58, 5.423, 8.642], ["Ru", 2.288, 6.779, 8.642], ["Ru", 4.58, 8.134, 8.642], ["Ru", 2.288, 9.49, 8.642], ["Ru", 4.58, 10.846, 8.642], ["Ru", 2.288, 12.202, 8.642], ["Ru", 4.58, 13.557, 8.642], ["Ru", 2.288, 14.913, 8.642], ["Ru", 4.58, 16.269, 8.642], ["Ru", 2.288, 17.625, 8.642], ["Ru", 3.825, 17.625, 6.5], ["Ru", 1.533, 0.0, 6.5], ["Ru", 3.825, 1.356, 6.5], ["Ru", 1.533, 2.711, 6.5], ["Ru", 3.825, 4.067, 6.5], ["Ru", 1.533, 5.423, 6.5], ["Ru", 3.825, 6.779, 6.5], ["Ru", 1.533, 8.134, 6.5], ["Ru", 3.825, 9.49, 6.5], ["Ru", 1.533, 10.846, 6.5], ["Ru", 3.825, 12.202, 6.5], ["Ru", 1.533, 13.557, 6.5], ["Ru", 3.825, 14.913, 6.5], ["Ru", 1.533, 16.269, 6.5], ["Li", 1.701, 0.366, 24.112], ["Li", 1.701, 6.693, 24.112], ["Li", 1.701, 13.02, 24.112], ["Li", 3.994, 1.955, 24.112], ["Li", 3.994, 8.282, 24.112], ["Li", 3.994, 14.608, 24.112], ["Al", 1.701, 3.533, 24.112], ["Al", 1.701, 9.859, 24.112], ["Al", 1.701, 16.186, 24.112], ["Al", 3.994, 17.769, 24.112], ["Al", 3.994, 5.115, 24.112], ["Al", 3.994, 11.442, 24.112], ["Li", 3.994, 3.53, 26.357], ["Li", 3.994, 9.856, 26.357], ["Li", 3.994, 16.183, 26.357], ["Li", 1.701, 5.118, 26.357], ["Li", 1.701, 11.445, 26.357], ["Li", 1.701, 17.772, 26.357], ["Al", 3.994, 6.696, 26.357], ["Al", 3.994, 13.023, 26.357], ["Al", 3.994, 0.369, 26.357], ["Al", 1.701, 1.952, 26.357], ["Al", 1.701, 8.279, 26.357], ["Al", 1.701, 14.605, 26.357], ["Ru", 3.829, 17.623, 15.06], ["Ru", 1.532, -0.005, 15.081], ["Ru", 3.827, 1.389, 15.072], ["Ru", 1.537, 2.75, 15.018], ["Ru", 3.831, 4.077, 15.002], ["Ru", 1.555, 5.422, 14.989], ["Ru", 3.834, 6.77, 14.971], ["Ru", 1.563, 8.132, 14.98], ["Ru", 3.849, 9.502, 14.993], ["Ru", 1.552, 10.841, 15.008], ["Ru", 3.835, 12.171, 15.021], ["Ru", 1.538, 13.528, 15.079], ["Ru", 3.828, 14.924, 15.084], ["Ru", 1.537, 16.278, 15.061], ["Ru", 4.577, 0.0, 12.97], ["Ru", 2.286, 1.36, 12.957], ["Ru", 0.0, 2.712, 12.919], ["Ru", 2.293, 4.066, 12.899], ["Ru", 0.006, 5.416, 12.898], ["Ru", 2.293, 6.777, 12.883], ["Ru", 0.004, 8.143, 12.888], ["Ru", 2.296, 9.499, 12.905], ["Ru", 0.009, 10.856, 12.9], ["Ru", 2.295, 12.208, 12.924], ["Ru", -0.004, 13.561, 12.96], ["Ru", 2.288, 14.921, 12.972], ["Ru", -0.002, 16.274, 12.954], ["Ru", 2.289, 17.628, 12.954], ["Ru", 3.824, 17.626, 10.804], ["Ru", 1.53, -0.002, 10.803], ["Ru", 3.823, 1.35, 10.796], ["Ru", 1.534, 2.703, 10.785], ["Ru", 3.83, 4.06, 10.78], ["Ru", 1.538, 5.422, 10.771], ["Ru", 3.83, 6.78, 10.771], ["Ru", 1.538, 8.139, 10.769], ["Ru", 3.831, 9.499, 10.776], ["Ru", 1.538, 10.86, 10.78], ["Ru", 3.828, 12.215, 10.787], ["Ru", 1.532, 13.57, 10.8], ["Ru", 3.822, 14.919, 10.804], ["Ru", 1.532, 16.273, 10.803], ["Li", 0.049, 10.755, 17.223], ["Li", 4.517, 16.275, 17.312], ["Li", 4.553, 2.847, 17.273], ["Li", 2.268, 12.067, 17.287], ["Li", 2.22, 17.641, 17.31], ["Li", 2.333, 4.168, 17.2], ["Al", 4.489, 13.428, 17.131], ["Al", 4.48, 0.026, 17.161], ["Al", 0.045, 5.456, 17.026], ["Al", 2.354, 9.427, 17.051], ["Al", 2.194, 14.906, 17.162], ["Al", 2.195, 1.501, 17.125], ["Li", 1.607, 13.226, 19.587], ["Li", 1.609, 0.289, 19.591], ["Li", 1.391, 6.558, 19.527], ["Li", 3.918, 14.673, 19.593], ["Li", 3.858, 1.75, 19.588], ["Li", 3.802, 8.505, 19.544], ["Al", 1.683, 16.195, 19.595], ["Al", 1.586, 3.3, 19.604], ["Al", 1.59, 10.131, 19.508], ["Al", 3.927, 11.67, 19.617], ["Al", 3.974, 17.74, 19.593], ["Al", 3.838, 4.821, 19.499], ["Li", 4.073, 16.2, 21.872], ["Li", 4.019, 3.456, 21.837], ["Li", 4.005, 9.929, 21.823], ["Li", 1.778, 17.751, 21.87], ["Li", 1.688, 5.052, 21.804], ["Li", 1.755, 11.522, 21.839], ["Al", 4.052, 0.313, 21.875], ["Al", 3.961, 6.668, 21.716], ["Al", 4.05, 13.091, 21.875], ["Al", 1.77, 14.659, 21.879], ["Al", 1.742, 1.883, 21.871], ["Al", 1.684, 8.306, 21.722], ["Li", 2.395, 6.767, 17.153], ["Al", 0.066, 8.091, 17.008]]}, "run_times": ["r²SCAN relaxation of a bulk crystal, in our DFT code (2 atoms): 7 s on 8 vCPUs (AMD EPYC).", "r²SCAN relaxation of a bulk crystal, in our DFT code (4 atoms): 10 s on 16 vCPUs (AMD EPYC).", "r²SCAN relaxation of the bulk crystals on their common plane lattice, in our DFT code (4 atoms): 126 s on 16 vCPUs (Intel Xeon).", "search for the stack's forms with the learned potentials PET-MAD-XS and PET-MAD, 4 runs (132 atoms): 490 to 1,018 s each on 16 vCPUs (AMD EPYC).", "r²SCAN relaxation of the stack, in our DFT code, 6 runs (130 to 132 atoms): 266 to 795 s each on 16 vCPUs (AMD EPYC, Intel Xeon).", "r²SCAN single point of a strained bulk crystal, in our DFT code (4 atoms): 84 s on 16 vCPUs (AMD EPYC).", "r²SCAN single point, in our DFT code (132 atoms): 43 s on one H100.", "r²SCAN relaxation of one of the parted halves, in our DFT code, 2 runs (60 to 70 atoms): 45 to 171 s each on 16 vCPUs (Intel Xeon).", "r²SCAN single point, in our DFT code, 2 runs (60 to 70 atoms): 128 to 1,174 s each on 16 vCPUs (AMD EPYC, Intel Xeon).", "PBEsol relaxation of a bulk crystal, in our DFT code (2 atoms): 10 s on 8 vCPUs (AMD EPYC).", "PBEsol relaxation of a bulk crystal, in our DFT code (4 atoms): 23 s on 16 vCPUs (Intel Xeon).", "PBEsol single point, in our DFT code, 2 runs (60 to 70 atoms): 100 to 350 s each on 16 vCPUs (AMD EPYC, Intel Xeon).", "RPBE relaxation of a bulk crystal, in our DFT code (2 atoms): 7 s on 8 vCPUs (AMD EPYC).", "RPBE relaxation of a bulk crystal, in our DFT code (4 atoms): 20 s on 16 vCPUs (Intel Xeon).", "RPBE single point, in our DFT code, 2 runs (60 to 70 atoms): 64 to 471 s each on 16 vCPUs (AMD EPYC, Intel Xeon 6975P-C).", "PBEsol single point, in our DFT code (132 atoms): 23 s on one H100.", "RPBE single point, in our DFT code (132 atoms): 29 s on one H100.", "PBEsol single point of a strained bulk crystal, in our DFT code (4 atoms): 116 s on 16 vCPUs (Intel Xeon).", "RPBE single point of a strained bulk crystal, in our DFT code (4 atoms): 103 s on 16 vCPUs (Intel Xeon Platinum 8259CL).", "r²SCAN transmission in our DFT code, 2 runs (262 atoms): 246 to 1,885 s each on one H100.", "PBEsol transmission in our DFT code, 2 runs (262 atoms): 163 to 1,309 s each on one H100.", "LAK transmission in our DFT code, 2 runs (262 atoms): 254 to 2,382 s each on one H100."]}